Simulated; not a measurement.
{"material": "CoSi on GaN(000-1)", "family": "contacts to nitride semiconductors", "design": {"semiconductor": "GaN", "face": "(000-1)", "contact": "CoSi"}, "name": "CoSi on GaN(000-1)", "semiconductor": "GaN", "semiconductor_face": "(000-1)", "contact": "CoSi", "contact_structure": "FeSi type", "contact_space_group": "P2_13", "spin": "none, so any magnetic order is left out", "terminating_element": null, "segregated_element": null, "method": "Periodic cells of alternating semiconductor and contact, each with two interfaces and its own orientation of the contact, which takes the strain. The learned potential PET-MAD chose each cell's endings and arrangement. Our DFT code then relaxed all but the semiconductor's middle in r²SCAN (PAW, 480 eV). A barrier joins r²SCAN's Fermi level to the bulk's HSE06 band edges through the electrostatic potential in that middle, with spin–orbit coupling in the valence edge. It is the named face's, and the interface energy is the mean of that face's and the opposite one's. The interface energy is against the bulk semiconductor and the strained contact, whose strain energy is the learned potential's, at the chemical potentials given, which are in the middle of any range that is left free, and against the pure element for any added atoms. That with no reservoir has each cell at the potentials that favour it least, of those that the two crystals allow. A relaxation has settled once its forces are under 0.12 eV/Å and the next step promises under 0.03 eV, or once they are under 0.35 eV/Å and two steps have gained under 0.03 eV.", "check_against_measurements": {"summary": "This method failed its comparison with measurements on such contacts. Against published electron barriers of 13 contacts on GaN and AlN, it was 1.16 eV off (root mean square), though studies of n-type and p-type layers differ by more than that among themselves. Within one study, the difference between two contacts was 1.00 eV off, which is worse than the 0.42 eV of predicting none. AlGaN₂, BN, most compounds and interface energies are unchecked. That comparison came before the search was made to favour stoichiometric faces, and a rerun of most of its cases was still worse than predicting none. The calculated gaps of GaN and AlN are 3.15 and 5.61 eV, against a measured 3.43 (Liu et al., MRS Proceedings) and 6.02 (Physical Review B 82, 075208, 2010). So these values are this method's, and aren't known to be a real contact's.", "properties": {}}, "notes": ["with one cell, the barrier is that of the arrangement found, and another search could give a different one", "on this polar face the barrier is rough, as the potential's slope in the semiconductor's middle is followed in a straight line to the face", "every interface is clean and at 0 K; the search lets the outer 3 to 4 Å of each crystal mix, which for a reactive metal can take up most or all of the contact, as that may be only 11 Å thick", "the search is short and can miss the lowest arrangement, and the barriers have no image lowering or band bending", "the k-mesh is shifted to leave out the zone's centre, so states at a band's very edge aren't sampled; a negative barrier means that the Fermi level lies in the band, and its size is rough", "VASP supplied the band edges' small steps from the k-mesh to the true extrema, and the spin–orbit shift", "in choosing the cells, any more or less N than a stoichiometric face has was priced at whichever end of the semiconductor's range of chemical potentials favours it least", "the search could add or remove outer atoms, so the element that meets the contact needn't be the one that usually ends this face"], "caution": "Some of these results are doubtful; see the notes after them.", "electron_barrier_eV": -0.38, "hole_barrier_eV": 3.53, "hse06_band_gap_eV": 3.15, "interface_energy_J_per_m2": 1.82, "interface_energy_with_no_reservoir_J_per_m2": 2.04, "values_are": "means over the cells", "cells_without_a_result": 0, "barrier_standard_error_eV": 0.27, "barrier_standard_error_is": "from the 0.27 eV by which such a contact's cells usually scatter", "chemical_potentials_against_the_elements_eV": {"Ga": -0.65, "N": -0.65, "Co": -0.49, "Si": -0.49}, "cells": [{"contact_face": "(111)", "contact_strains_percent": [2.9, 2.9], "area_angstrom2": 35.2, "formula": "Co19Ga35N35Si21", "electron_barrier_eV": -0.38, "hole_barrier_eV": 3.53, "interface_energy_J_per_m2": 1.82, "rough_electron_barrier_at_the_opposite_face_eV": 1.46, "k_mesh": [6, 6, 1], "largest_force_eV_per_angstrom": 0.065, "relaxation_settled": true, "thickest_mixed_layer_angstrom": 0.3, "contact_atoms": 40, "contact_atoms_over_3.6_angstrom_from_the_semiconductors": 24, "structure_from_the_learned_potential": {"lattice_angstrom": [[6.377, 0.0, 0.0], [3.188, 5.523, 0.0], [-2.351, 1.94, 35.928]], "species": ["Si", "Co", "Si", "Si", "Si", "Co", "Co", "Co", "Ga", "Ga", "Si", "Ga", "N", "N", "N", "N", "Ga", "Ga", "Ga", "N", "N", "Ga", "N", "Ga", "Ga", "Ga", "Ga", "N", "N", "N", "N", "Ga", "Ga", "Ga", "Ga", "N", "N", "N", "N", "Ga", "Ga", "Ga", "Ga", "N", "N", "N", "N", "Ga", "Ga", "Ga", "Ga", "N", "N", "N", "N", "Ga", "Ga", "Ga", "Ga", "N", "N", "N", "N", "Ga", "Ga", "Ga", "Ga", "N", "N", "N", "N", "Ga", "Ga", "Ga", "Ga", "N", "N", "N", "N", "Si", "Si", "Si", "Si", "Co", "Co", "Co", "Co", "Si", "Si", "Si", "Si", "Co", "Co", "Co", "Si", "Co", "Si", "Si", "Si", "Co", "Co", "Co", "Si", "Co", "Si", "Si", "Si", "Co", "Co", "Co"], "cartesian_positions_angstrom": [[3.902, 0.805, -14.192], [7.133, 2.674, -13.92], [6.521, 0.573, -13.265], [2.881, 3.203, -13.201], [5.598, 4.213, -13.156], [4.781, 2.194, -12.646], [2.32, 0.87, -12.546], [7.926, 4.938, -12.561], [9.445, 5.561, -10.714], [7.978, 2.92, -10.809], [4.82, 3.053, -10.675], [6.677, 5.618, -10.565], [1.574, 1.01, -10.234], [6.293, 3.674, -9.956], [3.342, 3.684, -9.972], [3.167, 0.006, -7.47], [1.596, 0.939, -8.153], [6.36, 3.668, -8.019], [3.223, 3.683, -8.033], [3.195, 5.544, -7.493], [7.984, 2.763, -7.478], [4.768, 0.899, -8.2], [4.784, 2.713, -7.432], [0.0, 0.011, -5.515], [1.599, 2.76, -5.504], [3.184, 0.006, -5.505], [4.784, 2.742, -5.484], [4.781, 0.907, -4.869], [6.378, 3.681, -4.884], [1.592, 0.923, -4.878], [3.191, 3.687, -4.885], [4.783, 0.92, -2.917], [6.377, 3.682, -2.917], [1.594, 0.92, -2.917], [3.188, 3.682, -2.917], [0.0, 0.0, -2.277], [1.594, 2.761, -2.277], [3.188, 0.0, -2.277], [4.783, 2.761, -2.277], [0.0, 0.0, -0.32], [1.594, 2.761, -0.32], [3.188, 0.0, -0.32], [4.783, 2.761, -0.32], [4.783, 0.92, 0.32], [6.377, 3.682, 0.32], [1.594, 0.92, 0.32], [3.188, 3.682, 0.32], [4.783, 0.92, 2.277], [6.377, 3.682, 2.277], [1.594, 0.92, 2.277], [3.188, 3.682, 2.277], [0.0, 0.0, 2.917], [1.594, 2.761, 2.917], [3.188, 0.0, 2.917], [4.783, 2.761, 2.917], [-0.004, 0.0, 4.857], [1.595, 2.765, 4.846], [3.189, 0.009, 4.857], [4.788, 2.762, 4.857], [4.783, 0.923, 5.527], [6.386, 3.688, 5.515], [1.587, 0.929, 5.515], [3.187, 3.675, 5.515], [1.572, 0.937, 7.439], [6.398, 3.699, 7.439], [3.189, 3.662, 7.44], [4.783, 0.925, 7.46], [4.813, 2.784, 8.098], [3.156, 0.021, 8.098], [3.189, 5.491, 8.1], [1.594, 2.766, 8.184], [4.876, 2.821, 10.008], [3.096, 0.059, 10.008], [3.188, 5.421, 10.01], [1.595, 2.767, 10.14], [4.782, 0.926, 10.472], [3.277, 3.581, 10.81], [1.46, 0.902, 10.811], [6.425, 3.816, 10.81], [4.78, 0.929, 12.179], [3.503, 3.334, 12.637], [1.129, 0.834, 12.638], [6.527, 4.14, 12.639], [8.561, 4.932, 13.58], [5.801, 2.2, 13.582], [3.168, 1.175, 13.583], [4.783, 4.61, 14.129], [7.97, 2.769, 14.248], [6.926, 5.149, 15.265], [6.433, 0.673, 15.264], [4.177, 2.485, 15.265], [2.557, 4.09, 15.983], [2.258, 1.272, 15.985], [6.343, 2.942, 15.986], [4.782, 4.61, 16.706], [4.784, 0.927, 17.022], [6.96, 1.493, 17.709], [3.203, 2.528, 17.708], [7.371, 4.282, 17.709], [2.499, 0.417, 18.434], [5.479, 3.158, 18.435], [3.177, 4.725, 18.424], [4.785, 0.928, 19.271], [1.592, 2.767, 19.486], [3.774, 3.348, 20.192], [6.385, 4.372, 20.198], [1.003, 0.592, 20.207], [5.678, 2.268, 20.918], [8.693, 5.004, 20.888], [3.176, 1.03, 20.908]]}, "structure_relaxed_in_r2scan": {"lattice_angstrom": [[6.377, 0.0, 0.0], [3.188, 5.523, 0.0], [-2.367, 2.03, 35.893]], "species": ["Si", "Co", "Si", "Si", "Si", "Co", "Co", "Co", "Ga", "Ga", "Si", "Ga", "N", "N", "N", "N", "Ga", "Ga", "Ga", "N", "N", "Ga", "N", "Ga", "Ga", "Ga", "Ga", "N", "N", "N", "N", "Ga", "Ga", "Ga", "Ga", "N", "N", "N", "N", "Ga", "Ga", "Ga", "Ga", "N", "N", "N", "N", "Ga", "Ga", "Ga", "Ga", "N", "N", "N", "N", "Ga", "Ga", "Ga", "Ga", "N", "N", "N", "N", "Ga", "Ga", "Ga", "Ga", "N", "N", "N", "N", "Ga", "Ga", "Ga", "Ga", "N", "N", "N", "N", "Si", "Si", "Si", "Si", "Co", "Co", "Co", "Co", "Si", "Si", "Si", "Si", "Co", "Co", "Co", "Si", "Co", "Si", "Si", "Si", "Co", "Co", "Co", "Si", "Co", "Si", "Si", "Si", "Co", "Co", "Co"], "cartesian_positions_angstrom": [[3.934, 0.666, -14.194], [7.138, 2.546, -13.941], [6.53, 0.464, -13.334], [2.863, 3.066, -13.22], [5.627, 4.058, -13.116], [4.723, 2.05, -12.592], [2.332, 0.694, -12.563], [7.994, 4.844, -12.5], [9.849, 5.435, -10.923], [7.986, 3.015, -10.788], [4.875, 2.962, -10.634], [7.054, 6.059, -10.642], [1.728, 1.067, -10.252], [6.309, 3.472, -9.904], [3.423, 3.701, -9.966], [3.146, -0.006, -7.448], [1.618, 0.952, -8.212], [6.363, 3.661, -8.031], [3.238, 3.715, -8.043], [3.19, 5.584, -7.513], [8.008, 2.772, -7.471], [4.723, 0.918, -8.192], [4.775, 2.73, -7.398], [0.0, 0.031, -5.542], [1.608, 2.765, -5.518], [3.176, 0.007, -5.513], [4.781, 2.752, -5.483], [4.777, 0.912, -4.855], [6.384, 3.682, -4.862], [1.59, 0.932, -4.86], [3.191, 3.706, -4.868], [4.783, 0.92, -2.917], [6.377, 3.682, -2.917], [1.594, 0.92, -2.917], [3.188, 3.682, -2.917], [0.0, 0.0, -2.277], [1.594, 2.761, -2.277], [3.188, 0.0, -2.277], [4.783, 2.761, -2.277], [0.0, 0.0, -0.32], [1.594, 2.761, -0.32], [3.188, 0.0, -0.32], [4.783, 2.761, -0.32], [4.783, 0.92, 0.32], [6.377, 3.682, 0.32], [1.594, 0.92, 0.32], [3.188, 3.682, 0.32], [4.783, 0.92, 2.277], [6.377, 3.682, 2.277], [1.594, 0.92, 2.277], [3.188, 3.682, 2.277], [0.0, 0.0, 2.917], [1.594, 2.761, 2.917], [3.188, 0.0, 2.917], [4.783, 2.761, 2.917], [-0.003, -0.001, 4.866], [1.596, 2.764, 4.854], [3.189, 0.01, 4.866], [4.791, 2.762, 4.866], [4.784, 0.924, 5.522], [6.389, 3.69, 5.51], [1.587, 0.93, 5.509], [3.189, 3.674, 5.51], [1.567, 0.936, 7.452], [6.399, 3.701, 7.452], [3.188, 3.656, 7.452], [4.781, 0.924, 7.476], [4.816, 2.783, 8.083], [3.154, 0.024, 8.083], [3.185, 5.487, 8.083], [1.592, 2.764, 8.176], [4.893, 2.818, 10.018], [3.087, 0.076, 10.019], [3.177, 5.406, 10.018], [1.594, 2.766, 10.171], [4.782, 0.926, 10.44], [3.288, 3.57, 10.78], [1.44, 0.898, 10.785], [6.429, 3.833, 10.78], [4.785, 0.931, 12.17], [3.534, 3.316, 12.657], [1.084, 0.809, 12.662], [6.528, 4.171, 12.655], [8.574, 4.916, 13.535], [5.786, 2.24, 13.536], [3.148, 1.142, 13.535], [4.781, 4.614, 14.166], [7.969, 2.756, 14.225], [6.928, 5.141, 15.25], [6.412, 0.666, 15.248], [4.184, 2.462, 15.251], [2.561, 4.092, 15.944], [2.265, 1.258, 15.945], [6.344, 2.913, 15.952], [4.782, 4.595, 16.7], [4.777, 0.914, 17.023], [6.962, 1.477, 17.692], [3.197, 2.516, 17.686], [7.369, 4.261, 17.687], [2.514, 0.395, 18.417], [5.461, 3.131, 18.408], [3.172, 4.732, 18.403], [4.783, 0.905, 19.269], [1.6, 2.749, 19.442], [3.777, 3.329, 20.147], [6.391, 4.356, 20.163], [0.989, 0.573, 20.177], [5.714, 2.256, 20.888], [8.676, 4.964, 20.888], [3.158, 1.029, 20.897]]}}], "notes_on_the_results": {"notes": ["at electron barriers under 0.29 eV the Fermi level is inside r²SCAN's own conduction band, whose electrons may hold the barrier up", "the search could add or remove atoms at the chemical potentials given, as if from a reservoir, and the interface energy includes what that gained; had the two crystals been their only source, with pure elements left over, the same cells would give 2.04 J/m², or less if those elements reacted in turn"]}, "run_times": ["structure search with the learned potential PET-MAD (110 atoms): 635 s on 16 vCPUs (AMD EPYC).", "r²SCAN relaxation in our DFT code (110 atoms): 131 s on 16 vCPUs (AMD EPYC).", "r²SCAN single point in our DFT code (110 atoms): 807 s on 16 vCPUs (AMD EPYC)."]}